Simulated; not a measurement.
{"formula": "Sr3CrTi2O9", "space_group": "C2/m", "property": "altermagnetism and spin splitting", "method": {"name": "r²SCAN+U (U = 1 eV on Cr and 1.4 eV on Ti)", "program": "dft", "known_error": "Its classing of a given order agreed with a second analysis for all 137 antiferromagnets in our tests, so it is as sure as the calculated order and structure."}, "notes": ["The remaining notes are on the crystal's structure and ground state.", "r²SCAN+U can choose the wrong magnetic order, or give one to a crystal that really has none.", "With a U, an order of the d orbitals can distort a crystal far more than it really does."], "structure": {"cell": {"a": 9.539, "b": 5.468, "c": 6.722, "beta": 90.55}, "sites": [["Sr", "2a", 0, 0, 0], ["Sr", "4i", 0.3333, 0, 0.665], ["Cr", "2c", 0, 0, 0.5], ["Ti", "4i", 0.3323, 0, 0.1692], ["O", "2b", 0, 0.5, 0], ["O", "4e", 0.25, 0.25, 0], ["O", "4i", 0.1693, 0, 0.3355], ["O", "8j", 0.0796, 0.2449, 0.6638]], "relaxed_in": "r²SCAN+U (U = 1 eV on Cr and 1.4 eV on Ti)", "starting_structure": "a calculated one from the Alexandria database"}, "values": {"is_altermagnet": false, "largest_spin_moment_within_a_sphere_μB": 1.64}, "ground_state": {"method": "r²SCAN+U", "program": "dft", "energy_above_hull_meV_per_atom": 10, "magnetic_order": "antiferromagnetic"}, "notes_on_the_results": {"notes": ["In the calculated order, spins are parallel out to 5.47 Å, and opposed in all of the Cr–Cr pairs at 5.50 Å and in all at 6.72 Å. The real crystal's pattern can be another.", "It isn't an altermagnet, since a translation takes one spin's atoms to the other's, which makes the two spins' bands the same at every k-point. None of the orders that were searched is one.", "The remaining notes are on the crystal's structure and ground state.", "The crystal's relaxation began in space group P-3m1 with 15 atoms in the primitive cell, and didn't keep that symmetry.", "In our tests on oxides of tetravalent or pentavalent Cr, so narrow a gap in r²SCAN with a U was typically a quarter of HSE06's. So it may be several times too narrow, though the only one that we could set against measurement was too wide."]}}